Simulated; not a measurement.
{"formula": "MnSc2O4", "space_group": "Fd-3m", "property": "surface energy and band edges", "of": {"face": "(1 0 0)", "termination": "half a plane of Mn, with 2 O at 1.00 Å beneath it as cut"}, "method": {"name": "r²SCAN+U (U = 1.7 eV on Mn) on a slab, with HSE06 for the band edges that are marked so", "program": "dft", "known_error": "Magnets with a gap are untested, and on ten faces of other crystals ionisation energies were on average 0.8 eV too low in r²SCAN and 0.4 eV off in HSE06, and up to 1.7 and 1.1 too low. No slab in those tests had a U."}, "notes": ["The slab was started in the crystal's magnetic order, and no other was tried at the face.", "The band edges are the crystal's own, and leave out the face's states in the gap.", "The moments are sizes, for each element's outermost atoms, however deep those lie. Each is within a sphere whose radius is about 0.4 of its atom's shortest bond, so a change in that bond at the face changes the value by that alone.", "The cut leaves half of one plane on each side, and a face that ends in a whole plane can have very different values.", "The cut breaks 10.2 Sc–O (2.11 Å) and 5.1 Mn–O (2.09 Å) bonds per nm², for the two new faces together.", "With a U, the d or f electrons at a face may have several states, and no other was sought.", "The slab is bare and stoichiometric. A learned potential (PET-OMat) chose its cut and starting positions, from which r²SCAN+U relaxed it, with its middle held. A reconstruction may have been missed.", "The remaining notes are on the crystal's structure and ground state.", "In our tests on oxides of divalent Mn or Ni, the gap in r²SCAN with a U was mostly too narrow, by up to 1.8 eV.", "r²SCAN+U can choose the wrong magnetic order, or give one to a crystal that really has none."], "values": {"surface_energy_J_per_m2": 1.33, "ionisation_energy_eV": 5.11, "electron_affinity_eV": 1.61, "ionisation_energy_hse06_eV": 5.62, "electron_affinity_hse06_eV": 1.01, "gap_at_face_eV": 2.43, "filled_surface_states_above_valence_top_eV": 0.51, "empty_surface_states_below_conduction_bottom_eV": 0.55, "tensile_surface_stress_averaged_over_directions_N_per_m": -0.6, "outer_atoms_move_out_from_slab_middle_A": {"Mn": -0.72}, "moment_within_spheres_of_topmost_atoms_μB": {"Mn": 3.7}, "their_moment_within_spheres_in_the_crystal_μB": {"Mn": 4.12}}, "structure": {"origin_choice": 2, "cell": {"a": 8.842}, "sites": [["Mn", "8a", 0.125, 0.125, 0.125], ["Sc", "16d", 0.5, 0.5, 0.5], ["O", "32e", 0.2614, 0.2614, 0.2614]], "relaxed_in": "r²SCAN+U (U = 1.7 eV on Mn)", "starting_structure": "a calculated one from the Open Quantum Materials Database", "slab": {"atoms": 140, "thickness_A": 22.1, "surface_cell": {"a": 8.84, "b": 8.84, "gamma": 90.0}}}, "ground_state": {"method": "r²SCAN+U", "program": "dft", "energy_above_hull_meV_per_atom": 0, "magnetic_order": "antiferromagnetic"}, "run_times": {"this_property": ["The learned potential PET-OMat, first guess at the structure, which DFT may not use (14 atoms): 10 s on 4 vCPUs (Intel Xeon).", "The learned potential PET-OMat, screening and relaxations of candidate slabs, 4 runs: from 41 s (at most 96 atoms, 1 face) to 4.9 min (at most 96 atoms, 7 faces) on 16 vCPUs (AMD EPYC), summing to 10 min.", "r²SCAN+U relaxation in a fixed cell, 6 runs (spin-polarised, cell with vacuum): from 45 s (84 atoms, 6 k-points, 5 steps) to 4.1 min (84 atoms, 6 k-points, 6 steps) on 16 vCPUs, summing to 11 min.", "r²SCAN+U single point, 9 runs (spin-polarised, cell with vacuum): from 34 s (56 atoms, 4 k-points) to 3.7 min (140 atoms, 9 k-points) on 16 vCPUs, summing to 15 min.", "r²SCAN+U single point, 3 runs (spin-polarised): from 39 s (14 atoms, 96 k-points) to 60 s (28 atoms, 40 k-points) on 4 vCPUs (Intel Xeon), summing to 2.6 min.", "r²SCAN+U single point with band energies, 3 runs (spin-polarised, cell with vacuum): from 5.0 min (84 atoms, 12 k-points, bands at 16 k-points) to 6.9 min (140 atoms, 9 k-points, bands at 16 k-points) on 16 vCPUs (Intel Xeon), summing to 17 min.", "r²SCAN+U single point with band energies, 2 runs (14 atoms, bands at 1 k-point, spin-polarised): 13 s (3×3×3 k-mesh) and 18 s (4×4×4 k-mesh) on 4 vCPUs (Intel Xeon).", "HSE06 single point with band energies (14 atoms, 3×3×3 k-mesh, bands at 1 k-point, spin-polarised): 23 s on 16 vCPUs (Intel Xeon).", "HSE06 single point, 3 runs (4 k-points, spin-polarised, cell with vacuum): from 4.0 min (56 atoms) to 8.4 min (84 atoms) on 16 vCPUs (Intel Xeon), summing to 17 min.", "Together these used 19 vCPU-hours.", "These runs were for 3 cuts of its faces together."]}}